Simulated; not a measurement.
{"formula": "Cu2Al2TeS3", "space_group": "C2", "property": "point defect", "of": {"defect": "V on Cu's site"}, "method": {"name": "HSE06 supercell at one k-point, with the atoms held where r²SCAN left them after a search in PBEsol, and corrected for its size", "program": "VASP 6.6.1, with our DFT code for the band gap and the permittivities, and pydefect 0.10.1 for the correction", "known_error": "Twelve levels of V to Ni in five semiconductors, none an oxide or halide, lay 0.2 eV too near the valence band on average and up to 0.75."}, "notes": ["Charges from +4 to −2 were calculated, in a supercell of 48 atoms whose images lie 10.2 Å apart. There, at one mean-value k-point, away from Γ, VASP relaxed 41 defect structures with PBEsol, and then, with r²SCAN, the best at each charge that the defect held. A relaxation stops, often at its first step in the second functional, once it is predicted to gain under 4 meV more in the first or 8 meV in the second, and that gain is counted. One that runs out of steps may have up to 50 meV left. The size correction (after Kumagai and Oba) uses a static permittivity of 8.5 to 9.1 by axis.", "VASP then ran HSE06 on six of the defect's structures and on the perfect cell, with the atoms held. Those are the states that were stable in r²SCAN or might become so, with any other spin that lay lowest in PBEsol but that neither of the two could hold, and the hybrid hasn't tested any other charge. The valence-band top is the perfect cell's highest level, moved by r²SCAN's step from its k-point to the true top, and the gap of 2.4 eV is HSE06's by our DFT code. These values leave out spin–orbit coupling, which hardly changes the ground state's gap.", "Where V has a partly filled d or f shell, its levels are less sure, since its structures and spins come from semilocal functionals, and a hybrid too can misplace such a shell.", "Only the nearest neighbours are listed, so longer bonds may be left out.", "The remaining notes are on the crystal's structure and ground state.", "r²SCAN puts Cu's and Ag's filled d levels too high, so such a compound's gap is typically 0.6 to 1.1 eV too narrow, and can close."], "structure": {"cell": {"a": 12.073, "b": 5.477, "c": 5.485, "beta": 116.09}, "sites": [["Cu", "4c", 0.1373, 0, 0.8612], ["Al", "4c", 0.1321, 0.5441, 0.4006], ["Te", "2a", 0, 0.2658, 0], ["S", "2b", 0, 0.7727, 0.5], ["S", "4c", 0.25, 0.2785, 0.7402]], "relaxed_in": "r²SCAN", "starting_structure": "a calculated one from the Open Quantum Materials Database"}, "values": {"host_band_gap_eV": 2.38, "stable_charges": [1, 0, -1], "transition_levels": [{"charges": "+1/0", "above_valence_band_eV": 1.6, "below_conduction_band_eV": 0.78}, {"charges": "0/-1", "above_valence_band_eV": 2.06, "below_conduction_band_eV": 0.32}]}, "ground_state": {"method": "r²SCAN", "program": "our DFT code", "energy_above_hull_meV_per_atom": 46, "magnetic_order": "none"}, "notes_on_the_results": {"notes": ["As the Fermi level rises through the gap, the defect's charge goes from +1 to 0, then −1. (+1/0) lies 1.60 eV above the valence-band top and 0.78 eV below the conduction-band bottom. (0/−1) lies 2.06 eV above the valence-band top and 0.32 eV below the conduction-band bottom.", "Counting from the valence-band top, the study from r²SCAN's energies, in the same gap, has (+2/+1) at 0.22 eV; (+1/0) at 1.69 eV; (0/−1) at 2.14 eV.", "At a charge of +1, with three unpaired electrons and 95% of the atoms' spin on one V, it has 3 S at 2.41 to 2.48 Å and 1 Te at 2.76 Å, where Cu had 3 S at 2.31 to 2.34 Å and 1 Te at 2.56 Å, and lies 0.3 Å off the site. At a charge of 0, with four unpaired electrons and 92% of the atoms' spin on one V, it has 3 S at 2.43 to 2.48 Å and 1 Te at 2.87 Å, where Cu had 3 S at 2.31 to 2.34 Å and 1 Te at 2.56 Å, and lies 0.4 Å off the site. At a charge of −1, with three unpaired electrons and 94% of the atoms' spin on one V, it has 3 S at 2.43 to 2.53 Å, 2 Al at 2.74 to 2.92 Å and 1 Te at 2.87 Å, where Cu had 3 S at 2.31 to 2.34 Å and 1 Te at 2.56 Å, and lies 0.4 Å off the site.", "In HSE06 some of the charge is in a band at a charge of +4, so that state is left out."]}, "run_times": {"this_property": ["Our DFT code, r²SCAN single point (8 atoms, 60 k-points): 9 s on 4 vCPUs (AMD EPYC).", "Our DFT code, HSE06 single point with band energies (8 atoms, 60 k-points, bands at 4 k-points): 75 s on 16 vCPUs (AMD EPYC).", "Our DFT code, r²SCAN single point with band energies (8 atoms, 128 k-points, bands at 4 k-points): 7 s on 4 vCPUs (AMD EPYC).", "Our DFT code, r²SCAN DFPT Γ-point phonons, permittivity and Born charges with their ground state (8 atoms, 96 k-points, further k-points of its own for the field's response): 49 s on 16 vCPUs (AMD EPYC).", "pydefect, finite-size charge corrections, 45 runs: 2 to 3 s each on 4 vCPUs (AMD EPYC), summing to 99 s.", "Its runs, timed or not, include those on the perfect crystal, and the semilocal search for the defect's structures."]}}